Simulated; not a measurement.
{"step": "CCCC* → CCC* + C*", "face": "NiSi₂(111)", "about": "Part of a survey of atoms and small clusters of C, B, Si and P, some with N or O, which a precursor or co-reactant might leave in the thermal atomic layer deposition of NiSi2 on itself. The slab was cut from the crystal at rev-vdW-DF2's lattice (a = 5.437 Å), and is 10.9 Å thick, with its lowest 50% of atoms held and Si outermost. In rev-vdW-DF2 it had the lowest surface energy of 18 endings of 9 low-index faces that aren't polar, each in its smallest cell, at chemical potentials midway between those of the film's equilibria with its two neighbouring solids. In rev-vdW-DF2's tests of this slab with Cl, CO and an adatom, a finer k-mesh than the energies' moved an energy of adsorption by up to 0.02 eV (2.5%), a wider cell (where the site was the same) by 0.009 eV (1.1%), and more held layers by 0.01 eV (1.2%), where the percentages are of those energies' mean size.", "method": "Plane-wave PAW DFT in our DFT code. rev-vdW-DF2 made the structures and vibrations, from starts that learned potentials proposed, and r²SCAN+rVV10, optB88-vdW and RPBE are single points on those structures. optB88-vdW is close kin to rev-vdW-DF2, so their agreement shows little, and RPBE has no dispersion, so it binds large fragments too weakly. A star marks what is adsorbed. Each fragment is alone in its cell on a clean face, where a film that grows is crowded and rough. Energies are electronic, with no zero-point energy unless they say so. The slab is Ni36Si72, with its lowest 54 atoms held, in a cell of 1.15 nm² by 25 Å, with a dipole correction. Its k-mesh is 2×2 shifted for structures and 3×3 shifted for energies, which are extrapolated from a Gaussian smearing of 0.2 eV. Each energy had a search for lower electronic states. rev-vdW-DF2's also tested for a magnet, and the other methods have spin only where it found one. Wavenumbers are with the slab held still, so by the reduced mass the stretch of a bond to one of its atoms is too low, by up to about half where that atom is much the lighter. Reactants and products are each at their lowest found, and apart, from runs that aren't among those timed here. Atoms count as bonded within 1.22 times the sum of their covalent radii plus 0.1 Å, and hollows of different stacking aren't told apart.", "search": "The learned potential PET-MAD began 18 scans and 40 guesses with the bonds half made, and refined the lowest, which it also tried at 24 other places. Another learned potential climbed from 32 copies of the lowest tops. DFT tried 3 of the lowest paths, and a lower one may exist. Moves between sites and conformers are taken to be faster than the step. One calculator jumped between all these structures, which is the likely cause of any warning on its trajectory's energy.", "known_errors": ["Against 15 barriers of small molecules on Ru, Rh, Ir and NiAl, derived from measurements (three are those of functionals that match molecular beams, one of them RPBE), the mean absolute error was 0.41 eV (46% of the mean size) in rev-vdW-DF2, 0.50 (55%) in r²SCAN+rVV10, 0.35 (39%) in optB88-vdW and 0.16 (18%) in RPBE. On average rev-vdW-DF2 put the 7 from the gas 0.56 eV (77%) too low, the 5 splittings on the surface 0.29 eV (31%) too low and the 3 recombinations 0.28 eV (22%) too high. In rev-vdW-DF2, 29 differences between them of over 0.2 eV (0.87 on average) were 58% off, and 86% had the right sign. So rev-vdW-DF2 missed our pass mark (0.2 eV and 25%, with differences under 50% off and 85% right in sign). RPBE met it. Trends between faces are barely tested. No measured case had a halogen, a precursor or a large ligand, or was on Mo or a silicide.", "No measured case had B, Si, P, a bare cluster or a C–C scission, and the error in an energy of formation grows with each atom.", "A random 162 steps were searched again on PET-MAD alone, about three times as hard and from another seed. In rev-vdW-DF2 its top was over 0.1 eV lower (about 14% of a typical barrier) in 24, and that much higher in 11. Only 10 of the lower ones were converged saddles that lead to the products, and those were at most 0.5 eV lower.", "As a test of the program alone, VASP made r²SCAN+rVV10 single points on the same structures for 1099 steps of smaller fragments without spin. Its barriers differed from our DFT code's by a mean 0.004 eV (0.6% of their mean size), and by at most 0.03."], "outcome": "The top is a saddle that was converged on DFT's forces, with a negative curvature along its mode. DFT relaxations from its two sides gave the structures before and after it. Those could stop at 0.05 eV/Å, so either may be a shelf and no true minimum.", "top_above_the_reactants_eV": {"rev-vdW-DF2": 2.26, "r²SCAN+rVV10": 2.42, "optB88-vdW": 2.18, "RPBE": 2.13, "range": "0.29 eV, 13% of their mean size (0.24 eV without RPBE)"}, "reaction_energy_eV": {"rev-vdW-DF2": 1.25, "r²SCAN+rVV10": 1.38, "optB88-vdW": 1.1, "RPBE": 0.98, "range": "0.40 eV, 34% of their mean size (0.28 eV without RPBE)", "signs": "agree"}, "rates": {"about": "By transition-state theory, at kT/h over the highest in free energy of the top and the two sides, with no tunnelling, diffusion or count of equivalent paths. Where two fragments meet, a constant is per site, and is to be multiplied by both coverages. The adsorbate's atoms vibrate harmonically on a rigid slab, with imaginary modes and those under 50 cm⁻¹ raised to that, which understates the entropy of what is loosely bound.", "°C": [200, 300, 400], "forward": {"rev-vdW-DF2_zero_point_change_to_the_top_eV": -0.07, "rev-vdW-DF2_prefactor_over_the_top_at_300_°C_per_s": "1.9e+13", "log10_rate_constant_per_s": {"rev-vdW-DF2": [-10.2, -6.0, -3.1], "r²SCAN+rVV10": [-11.9, -7.4, -4.3], "optB88-vdW": [-9.3, -5.3, -2.4], "RPBE": [-8.8, -4.8, -2.1], "range": [3.1, 2.6, 2.2], "range_without_RPBE": [2.6, 2.1, 1.9]}}, "backward": {"rev-vdW-DF2_zero_point_change_to_the_top_eV": -0.04, "rev-vdW-DF2_prefactor_over_the_top_at_300_°C_per_s": "7.0e+12", "log10_rate_constant_per_s": {"rev-vdW-DF2": [2.4, 4.3, 5.6], "r²SCAN+rVV10": [2.0, 3.9, 5.3], "optB88-vdW": [1.7, 3.7, 5.1], "RPBE": [0.9, 3.0, 4.5], "range": [1.5, 1.3, 1.1], "range_without_RPBE": [0.7, 0.6, 0.5]}}}, "in_rev-vdW-DF2": {"apart": {"CCCC*": "C to 1 Ni and 2 Si (×2); C to 1 Si; C to 1 Ni and 1 Si", "C*": "C to 1 Ni and 3 Si", "CCC*": "C to 1 Si (×2); C to 1 Ni and 2 Si"}, "along_the_path": {"before": {"eV_against_the_top_on_the_structures_mesh": -1.18, "parting_C3–C4_Å": 1.43, "bonded": "C to 1 Ni and 2 Si (×2); C to 1 Si (×2)"}, "top": {"eV_against_the_top_on_the_structures_mesh": 0.0, "parting_C3–C4_Å": 2.29, "bonded": "C to 1 Ni and 2 Si (×2); C to 1 Si (×2)"}, "after": {"eV_against_the_top_on_the_structures_mesh": -0.47, "parting_C3–C4_Å": 3.64, "bonded": "C to 1 Ni and 2 Si; C to 1 Si (×2); C to 1 Ni and 3 Si"}}, "at_the_top": {"bonds_to_the_slab_Å": {"C1–Si(s)": [1.95, 2.0], "C1–Ni(s)": [2.08], "C2–Si(s)": [2.25], "C3–Si(s)": [1.85], "C4–Si(s)": [1.9, 1.94], "C4–Ni(s)": [2.0]}, "own_bonds_Å": {"C1–C2": 1.39, "C2–C3": 1.29}, "bader_charge_e": -3.52, "bader_charges_e": {"C1": -1.16, "C2": -0.41, "C3": -0.55, "C4": -1.41}, "work_function_eV": {"clean": 4.74, "with_it": 5.11}, "d_band_centre_of_the_bonded_atoms_when_clean_eV": -2.67, "largest_move_of_a_slab_atom_Å": 0.45, "wavenumbers_cm-1": "291i 235 256 354 385 441 482 561 590 605 1042 1652", "structure_Å": "C1 0.00 0.00 1.02; C2 -1.23 -0.49 1.47; C3 -2.43 -0.95 1.56; C4 -4.45 -0.09 0.93; Ni(s) -0.36 -0.37 -0.99; Si(s) 1.45 -1.17 0.29; Si(s) -0.23 1.73 0.16; Si(s) -2.32 -1.53 -0.19; Ni(s) -4.14 -0.39 -1.03; Si(s) -5.90 -1.24 0.34; Si(s) -4.18 1.67 0.25"}}, "notes_on_the_results": {"doubts": ["CCCC* moves an atom of the slab by 1.09 Å, so it doesn't simply lie on the face as that was cut."]}, "run_times": ["a search for a fragment's poses with the learned potential PET-MAD (112 atoms): 821 s on 16 vCPUs (Intel Xeon).", "a search for a step's saddles with the learned potential PET-MAD (112 atoms): 1,137 s on 16 vCPUs (AMD EPYC).", "rev-vdW-DF2 search for a saddle and its ends in our DFT code, with the learned potential PET-MAD choosing the steps (112 atoms): 871 s on 16 vCPUs (AMD EPYC).", "rev-vdW-DF2 relaxation of a slab in our DFT code (108 atoms): 33 s on 16 vCPUs (AMD EPYC).", "rev-vdW-DF2 single point on a slab in our DFT code, with a search for lower electronic states, 3 runs (108 to 112 atoms): 17 to 310 s each on 16 vCPUs (AMD EPYC).", "r²SCAN+rVV10 single point on a slab in our DFT code, with a search for lower electronic states, 2 runs (108 to 112 atoms): 141 to 224 s each on 16 vCPUs (AMD EPYC).", "optB88-vdW single point on a slab in our DFT code, with a search for lower electronic states, 2 runs (108 to 112 atoms): 29 to 76 s each on 16 vCPUs (AMD EPYC, Intel Xeon).", "RPBE single point on a slab in our DFT code, with a search for lower electronic states, 2 runs (108 to 112 atoms): 36 to 73 s each on 16 vCPUs (AMD EPYC, Intel Xeon).", "searches for saddles and their ends with a learned potential, and not DFT (112 atoms): 21 s on one shared H100.", "rev-vdW-DF2 force constants of an adsorbate by finite differences in our DFT code (112 atoms): 357 s on 16 vCPUs (AMD EPYC)."]}